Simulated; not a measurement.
{"formula": "Bi2GeS4", "space_group": "Pnma", "property": "surface energy and band edges", "of": {"face": "(0 1 1)", "termination": "S, with BiS at 0.43 Å beneath it as cut"}, "method": {"name": "r²SCAN+rVV10 on a slab, with HSE06 for the band edges that are marked so", "program": "dft", "known_error": "In our tests on ten faces, ionisation energies were on average 0.4 eV off in HSE06 and 0.8 in r²SCAN, and up to 1.1 and 1.7 too low (MgO), and seven faces' affinities 0.3 and 0.4 eV off on average, and up to 0.9 and 1.2; the surface energy is untested."}, "notes": ["The cut breaks 6.6 Bi–S (2.66 to 2.81 Å) and 2.2 Ge–S (2.57 Å) bonds per nm², besides 2.2 Bi–S (3.16 Å) contacts, for the two new faces together.", "The slab is bare and stoichiometric. A learned potential (PET-OMat) chose its cut and starting positions, from which r²SCAN+rVV10 relaxed it, with its middle held. A reconstruction may have been missed.", "The remaining notes are on the crystal's structure and ground state.", "Without spin–orbit coupling, the gap in r²SCAN+rVV10 of a compound of Pb, Bi or Po can be far wider than the real one, as it is in PbTe and Bi₂Te₃.", "With spin–orbit coupling a gap in r²SCAN+rVV10 is usually too narrow, so it needn't be nearer the real one than the gap without."], "caution": "The crystal's structure or ground state is in some doubt; see the notes after the results.", "structure": {"cell": {"a": 11.921, "b": 3.934, "c": 14.656}, "sites": [["Bi", "4c", 0.0642, 0.25, 0.1026], ["Bi", "4c", 0.0893, 0.25, 0.5978], ["Ge", "4c", 0.2247, 0.25, 0.8226], ["S", "4c", 0.0309, 0.25, 0.7844], ["S", "4c", 0.0602, 0.25, 0.408], ["S", "4c", 0.2569, 0.25, 0.2104], ["S", "4c", 0.3509, 0.25, 0.4867]], "relaxed_in": "r²SCAN+rVV10", "starting_structure": "a guess, made by putting other elements into another crystal's structure, and relaxing or resizing it with learned potentials", "slab": {"atoms": 140, "thickness_A": 19.0, "surface_cell": {"a": 11.92, "b": 15.17, "gamma": 90.0}}}, "values": {"surface_energy_J_per_m2": 0.37, "ionisation_energy_eV": 5.33, "electron_affinity_eV": 4.26, "ionisation_energy_hse06_eV": 5.51, "electron_affinity_hse06_eV": 4.14, "gap_at_face_eV": 1.07, "tensile_surface_stress_averaged_over_directions_N_per_m": 0.2, "outer_atoms_move_out_from_slab_middle_A": {"S": -0.23}}, "ground_state": {"method": "r²SCAN+rVV10", "program": "dft", "energy_above_hull_meV_per_atom": 60, "magnetic_order": "none"}, "notes_on_the_results": {"notes": ["Relaxing forms new Ge–S bonds of 2.40 Å in place of severed ones.", "The values leave out spin–orbit coupling, which takes the crystal's gap from 1.07 to 0.71 eV, and can move both band edges.", "The remaining notes are on the crystal's structure and ground state.", "The ground state's band edges weren't searched for again with spin–orbit coupling, so its gap with that may be too wide."]}, "run_times": {"this_property": ["The learned potential PET-OMat, first guess at the structure, which DFT may not use (28 atoms): 10 s on 4 vCPUs (Intel Xeon).", "The learned potential PET-OMat, screening and relaxations of candidate slabs, 3 runs (at most 128 atoms): from 63 s (1 face) to 9.9 min (14 faces) on 16 vCPUs (AMD EPYC), summing to 13 min.", "r²SCAN+rVV10 relaxation in a fixed cell, 6 runs (cell with vacuum): from 31 s (28 atoms, 10 k-points, 7 steps) to 3.7 min (140 atoms, 4 k-points, 8 steps) on 16 vCPUs (AMD EPYC), summing to 9.4 min.", "r²SCAN+rVV10 single point, 8 runs: from 14 s (28 atoms, 28 k-points) to 92 s (140 atoms, 4 k-points, cell with vacuum) on 16 vCPUs (AMD EPYC), summing to 4.8 min.", "r²SCAN+rVV10 single point, 4 runs (28 atoms): from 29 s (24 k-points) to 61 s (10 k-points, cell with vacuum) on 4 vCPUs, summing to 2.8 min.", "r²SCAN+rVV10 single point with band energies, 4 runs: from 13 s (28 atoms, 24 k-points, bands at 1 k-point) to 3.5 min (140 atoms, 4 k-points, bands at 12 k-points, cell with vacuum) on 16 vCPUs (AMD EPYC), summing to 6.3 min.", "r²SCAN+rVV10 single point with band energies (28 atoms, 12 k-points, bands at 1 k-point): 21 s on 4 vCPUs (AMD EPYC).", "HSE06 single point with band energies (28 atoms, 12 k-points, bands at 8 k-points): 41 s on 32 vCPUs (AMD EPYC).", "HSE06 single point, 3 runs (cell with vacuum): from 70 s (28 atoms, 8 k-points) to 3.2 min (84 atoms, 2 k-points) on 16 vCPUs (AMD EPYC), summing to 6.0 min.", "Together these used 11 vCPU-hours.", "These runs were for 3 cuts of its faces together."]}}